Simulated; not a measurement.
{"material": "amorphous SiO₂/largely crystalline HfO₂ with an oxide layer of 75% Mo and 25% Pb", "family": "dipole layers between amorphous silica and largely crystalline hafnia", "design": {"dopant": "Mo", "codopant": "Pb", "share": 25}, "added_cations_1e14_per_cm2": {"Mo": 5.44, "Pb": 1.81}, "method": "Learned potentials made this structure. NEP89 quenched the two films, and PET-MAD relaxed them, and then, with every mass set to 25 u, melted the middle of the stack at 5000 K, held it at 3200 K for 4.5 ps, cooled it to 1400 K in 9 ps and then to 100 K, and relaxed it. r²SCAN at 500 eV (PAW, Γ point, dipole correction) then relaxed it for up to 12 steps, towards 0.12 eV/Å. Atoms tagged 0 stayed where the potentials put them, and those tagged 2 moved as one body. The undoped stacks' and crystalline oxides' values were calculated beforehand in the DFT code, with the same PAW files. A threshold shift is the vacuum step of a blank, which is the same stack with a layer of HfO₂, less this stack's.", "check_against_measurements": "This method missed its check: for six elements, differences between mean shifts were 0.32 V off, where 0.25 was allowed and predicting no change gives 0.44. That supports a large change's direction, and not its size. The other quantities are unchecked. No measured shift was compared for Mo. No measured shift was compared for Pb.", "limits": "There is no silicon channel, gate metal or fixed charge, and the layer was put at the interface by hand. The potentials have no explicit long-range electrostatics. PET-MAD's energies favour large dipoles more than r²SCAN's do, so it probably exaggerates differences between layers. The slab's free faces can set its gap. The melt's height is fixed by an assumed volume for each oxide, which the added thickness mostly repeats.", "note": "This is one small glass. Its step scatters from glass to glass by 0.6 to 1.2 V, depending on the layer, so only the mean of many is a prediction. A state's shares are as the DFT code divides it among the atoms, and another division would give other shares.", "zero_of_the_shifts": "The blank only adds HfO₂ to HfO₂, which should shift nothing, yet its vacuum step lies 0.26 ± 0.05 V from that of the stack with no layer, for an unknown cause. So the zero of these shifts is unsure by about that much, and those from the blank were mostly more negative than the measured ones.", "threshold_shift_of_all_cells_V": {"mean": -0.467, "standard_error": 0.072, "cells": 124, "mean_from_the_stack_with_no_layer": -0.209}, "r2SCAN": {"vacuum_step_hafnia_less_silica_eV": -0.429, "slab_gap_eV": 2.116, "highest_filled_state_shares": {"O": 0.95, "Si": 0.0, "Hf": 0.05, "Mo": 0.0, "Pb": 0.0}, "lowest_empty_state_shares": {"O": 0.4, "Si": 0.01, "Hf": 0.01, "Mo": 0.58, "Pb": 0.0}, "threshold_shift_V": -0.96, "largest_force_left_eV_per_angstrom": 0.112, "dopants": {"Mo": {"effective_coordination_number": 4.03, "oxygen_bond_angstrom": 1.796, "share_of_its_oxygens_on_Si": 0.09, "share_of_its_oxygens_on_Hf": 0.39}, "Pb": {"effective_coordination_number": 4.28, "oxygen_bond_angstrom": 2.404, "share_of_its_oxygens_on_Si": 0.0, "share_of_its_oxygens_on_Hf": 0.44}}, "Si_O_Si_bridges": 47, "oxygens_on_one_Si": 2, "O_O_bonds": 0}, "structure_from_the_learned_potentials": {"cell_angstrom": [10.5, 10.5, 30.0], "elements": "O O O Si O O Si Si O O O O O O Si O O Si Si O O O Si O O Si Si Si Si O O O Si Si O O O O O O O O O Si O Si O O O O O O Si Si Si O Si O Si O Si O O Si O Si Si O O O O O O O Hf O O O Hf O O O Hf O O O O Hf Hf Hf O Hf Hf Hf O Hf Hf O Hf O Hf Hf O O O Hf Hf O O O O O Hf O O O Hf O O O Hf Hf O Hf O Hf Hf O O O O O O O O O Hf O O O O O O O O Mo Mo Mo O Pb O O Mo O O O O Mo O O O O O O Pb O O O O O O Mo", "tags": "0010101110110011100001100000111101010111100011001100110001111111000011002121222112111212221121211121112122122111121222122221211111122211222212121111111111111111111111111111", "positions_angstrom": [[1.993, 1.491, 8.611], [4.124, 2.274, 7.214], [2.103, 8.714, 12.101], [9.264, 4.665, 5.69], [8.172, 0.486, 10.288], [5.684, 2.677, 5.183], [4.733, 10.038, 9.235], [3.718, 3.954, 10.944], [8.74, 2.576, 9.042], [8.797, 4.752, 7.245], [6.398, 6.761, 10.23], [0.932, 5.714, 9.392], [2.145, 7.383, 7.674], [10.11, 0.345, 8.367], [6.526, 5.211, 10.582], [9.984, 8.904, 12.161], [3.536, 3.607, 9.388], [0.971, 0.713, 7.604], [4.201, 2.12, 5.609], [4.209, 0.537, 5.246], [8.827, 8.846, 5.7], [3.823, 2.589, 11.798], [8.594, 0.85, 8.748], [0.707, 1.694, 6.321], [6.186, 9.282, 5.679], [2.077, 8.446, 6.442], [9.853, 7.606, 6.01], [4.667, 9.713, 6.067], [4.733, 1.309, 11.45], [4.748, 8.069, 11.884], [0.604, 6.585, 11.881], [6.801, 4.56, 9.122], [0.854, 7.152, 8.639], [9.011, 4.06, 12.175], [7.365, 2.613, 7.314], [5.674, 10.203, 15.081], [4.688, 10.034, 7.656], [3.456, 9.286, 9.924], [3.281, 7.587, 15.441], [0.72, 8.242, 9.857], [4.046, 0.039, 12.186], [10.065, 7.369, 7.636], [2.804, 2.816, 5.036], [7.881, 3.848, 8.231], [4.748, 1.052, 9.831], [7.835, 1.186, 11.737], [1.689, 9.894, 7.046], [1.978, 3.761, 7.312], [10.344, 4.203, 11.265], [5.116, 4.728, 11.176], [3.549, 8.567, 5.766], [7.71, 10.076, 7.703], [3.538, 9.134, 11.549], [0.973, 5.302, 10.972], [2.926, 2.761, 8.181], [8.186, 3.61, 5.017], [1.425, 3.113, 5.927], [6.017, 9.282, 9.887], [8.537, 9.054, 12.849], [8.2, 0.124, 12.895], [6.144, 8.13, 11.004], [8.659, 2.504, 12.122], [6.263, 1.546, 11.876], [0.716, 8.145, 11.483], [9.304, 6.249, 5.273], [7.235, 2.443, 5.691], [7.643, 9.903, 6.092], [7.726, 0.898, 5.401], [7.76, 4.91, 11.57], [2.446, 4.812, 11.412], [0.268, 4.088, 5.357], [0.856, 7.983, 5.458], [8.311, 4.789, 24.931], [9.427, 8.13, 21.125], [1.767, 3.036, 24.555], [5.946, 4.953, 17.565], [8.309, 1.29, 24.926], [0.295, 10.037, 23.169], [9.682, 8.286, 23.456], [4.192, 1.376, 21.246], [4.137, 10.087, 19.376], [0.293, 3.038, 23.167], [5.342, 8.346, 19.641], [1.396, 10.199, 19.33], [9.712, 8.145, 17.701], [3.018, 10.044, 22.971], [4.165, 8.335, 21.317], [1.768, 10.037, 24.557], [1.768, 6.536, 24.55], [7.018, 6.537, 24.558], [10.362, 1.232, 17.559], [2.806, 3.013, 20.761], [4.434, 8.289, 23.453], [2.788, 10.105, 20.847], [3.062, 8.289, 24.923], [7.983, 9.962, 20.858], [8.01, 6.524, 20.867], [9.415, 4.842, 21.276], [7.014, 3.036, 24.555], [0.262, 9.445, 15.536], [7.954, 3.034, 20.896], [0.09, 4.651, 19.512], [0.619, 1.288, 24.983], [6.505, 3.084, 19.459], [3.062, 4.786, 24.921], [9.681, 1.287, 23.455], [0.076, 1.256, 19.735], [5.87, 8.291, 24.983], [5.544, 3.036, 23.165], [6.613, 9.966, 19.3], [9.395, 10.08, 19.466], [3.135, 5.413, 17.117], [5.497, 1.225, 19.588], [3.02, 6.539, 22.967], [0.341, 4.532, 17.224], [5.546, 6.539, 23.168], [4.429, 1.286, 23.455], [0.621, 4.79, 24.981], [4.92, 7.994, 17.487], [8.269, 10.038, 22.972], [7.017, 10.037, 24.555], [9.68, 4.788, 23.456], [8.312, 8.287, 24.929], [5.384, 4.81, 19.73], [0.621, 8.284, 24.981], [2.556, 6.523, 20.88], [0.316, 8.504, 19.465], [1.936, 8.04, 17.884], [1.676, 8.369, 21.048], [1.628, 1.395, 21.106], [0.864, 6.511, 19.59], [8.268, 6.537, 22.972], [0.296, 6.537, 23.161], [5.87, 4.787, 24.98], [9.38, 1.29, 21.383], [1.61, 4.629, 20.939], [4.433, 4.787, 23.451], [5.868, 1.287, 24.981], [3.015, 3.033, 22.968], [3.06, 1.289, 24.931], [4.114, 4.725, 21.312], [8.266, 3.041, 22.971], [8.393, 4.748, 16.421], [5.548, 10.038, 23.162], [7.235, 2.02, 15.216], [10.332, 4.966, 15.227], [3.278, 7.188, 17.161], [0.732, 2.618, 16.962], [6.548, 6.585, 19.318], [4.297, 3.416, 16.69], [9.309, 2.968, 19.429], [6.898, 1.227, 21.075], [7.552, 5.786, 17.526], [1.404, 5.004, 14.655], [7.444, 7.274, 16.61], [10.041, 6.725, 15.502], [9.303, 4.654, 13.668], [9.419, 8.586, 16.016], [2.316, 2.126, 16.463], [1.295, 2.94, 18.976], [7.378, 8.32, 11.999], [8.409, 8.435, 14.329], [8.187, 10.059, 16.462], [8.817, 5.788, 18.933], [5.579, 7.956, 14.968], [5.762, 1.317, 17.451], [3.933, 6.546, 19.418], [10.343, 2.937, 15.422], [6.859, 8.24, 21.126], [6.84, 4.844, 21.177], [4.06, 3.132, 19.117], [6.767, 0.657, 16.1]]}, "structure_after_r2SCAN": {"cell_angstrom": [10.5, 10.5, 30.0], "elements": "O O O Si O O Si Si O O O O O O Si O O Si Si O O O Si O O Si Si Si Si O O O Si Si O O O O O O O O O Si O Si O O O O O O Si Si Si O Si O Si O Si O O Si O Si Si O O O O O O O Hf O O O Hf O O O Hf O O O O Hf Hf Hf O Hf Hf Hf O Hf Hf O Hf O Hf Hf O O O Hf Hf O O O O O Hf O O O Hf O O O Hf Hf O Hf O Hf Hf O O O O O O O O O Hf O O O O O O O O Mo Mo Mo O Pb O O Mo O O O O Mo O O O O O O Pb O O O O O O Mo", "tags": "0010101110110011100001100000111101010111100011001100110001111111000011002121222112111212221121211121112122122111121222122221211111122211222212121111111111111111111111111111", "positions_angstrom": [[1.993, 1.491, 8.611], [4.124, 2.274, 7.214], [2.04, 8.753, 12.092], [9.264, 4.665, 5.69], [8.13, 0.468, 10.27], [5.684, 2.677, 5.183], [4.7, 10.034, 9.233], [3.69, 3.927, 10.953], [8.744, 2.571, 9.034], [8.797, 4.752, 7.245], [6.341, 6.706, 10.216], [0.929, 5.712, 9.381], [2.145, 7.383, 7.674], [10.11, 0.345, 8.367], [6.499, 5.162, 10.577], [9.901, 8.885, 12.048], [3.532, 3.599, 9.391], [0.971, 0.713, 7.604], [4.201, 2.12, 5.609], [4.209, 0.537, 5.246], [8.827, 8.846, 5.7], [3.783, 2.556, 11.798], [8.589, 0.841, 8.747], [0.707, 1.694, 6.321], [6.186, 9.282, 5.679], [2.077, 8.446, 6.442], [9.853, 7.606, 6.01], [4.667, 9.713, 6.067], [4.718, 1.292, 11.449], [4.652, 8.015, 11.822], [0.591, 6.583, 11.855], [6.775, 4.527, 9.111], [0.854, 7.152, 8.639], [8.999, 4.005, 12.146], [7.365, 2.613, 7.314], [5.712, 9.909, 14.966], [4.688, 10.034, 7.656], [3.401, 9.315, 9.91], [3.314, 7.297, 15.343], [0.723, 8.247, 9.836], [4.047, 0.011, 12.177], [10.065, 7.369, 7.636], [2.804, 2.816, 5.036], [7.881, 3.848, 8.231], [4.742, 1.044, 9.829], [7.807, 1.147, 11.73], [1.689, 9.894, 7.046], [1.978, 3.761, 7.312], [10.316, 4.191, 11.22], [5.101, 4.674, 11.194], [3.549, 8.567, 5.766], [7.71, 10.076, 7.703], [3.484, 9.132, 11.533], [0.952, 5.291, 10.959], [2.926, 2.761, 8.181], [8.186, 3.61, 5.017], [1.425, 3.113, 5.927], [5.963, 9.234, 9.862], [8.477, 8.988, 12.787], [8.133, 0.057, 12.875], [6.063, 8.079, 10.974], [8.668, 2.444, 12.09], [6.243, 1.549, 11.873], [0.68, 8.142, 11.457], [9.304, 6.249, 5.273], [7.235, 2.443, 5.691], [7.643, 9.903, 6.092], [7.726, 0.898, 5.401], [7.738, 4.856, 11.55], [2.422, 4.794, 11.406], [0.268, 4.088, 5.357], [0.856, 7.983, 5.458], [8.337, 4.579, 24.789], [9.454, 7.922, 20.995], [1.793, 2.826, 24.413], [5.945, 4.808, 17.419], [8.334, 1.079, 24.785], [0.321, 9.827, 23.028], [9.708, 8.076, 23.314], [4.224, 1.168, 21.102], [4.176, 9.874, 19.237], [0.319, 2.828, 23.026], [5.381, 8.141, 19.498], [1.438, 9.991, 19.194], [9.772, 8.027, 17.579], [3.044, 9.834, 22.83], [4.194, 8.107, 21.165], [1.793, 9.827, 24.415], [1.794, 6.325, 24.409], [7.044, 6.326, 24.417], [10.421, 1.02, 17.411], [2.84, 2.806, 20.633], [4.459, 8.079, 23.311], [2.824, 9.9, 20.706], [3.088, 8.079, 24.781], [8.013, 9.759, 20.72], [8.035, 6.318, 20.739], [9.442, 4.631, 21.131], [7.04, 2.826, 24.414], [0.295, 9.288, 15.376], [7.995, 2.826, 20.75], [0.127, 4.459, 19.383], [0.644, 1.078, 24.841], [6.556, 2.878, 19.298], [3.088, 4.576, 24.779], [9.707, 1.077, 23.314], [0.116, 1.053, 19.586], [5.896, 8.081, 24.842], [5.569, 2.826, 23.023], [6.653, 9.757, 19.155], [9.434, 9.879, 19.338], [3.096, 5.149, 17.035], [5.533, 1.017, 19.45], [3.046, 6.328, 22.825], [0.366, 4.368, 17.098], [5.572, 6.328, 23.027], [4.455, 1.076, 23.314], [0.646, 4.58, 24.839], [4.949, 7.758, 17.354], [8.295, 9.827, 22.83], [7.042, 9.827, 24.413], [9.705, 4.577, 23.314], [8.338, 8.077, 24.787], [5.42, 4.595, 19.59], [0.646, 8.074, 24.84], [2.591, 6.316, 20.748], [0.354, 8.303, 19.358], [1.976, 7.819, 17.767], [1.713, 8.166, 20.923], [1.656, 1.198, 20.961], [0.898, 6.309, 19.472], [8.294, 6.327, 22.831], [0.322, 6.326, 23.02], [5.895, 4.577, 24.838], [9.41, 1.095, 21.231], [1.638, 4.415, 20.809], [4.458, 4.577, 23.309], [5.893, 1.076, 24.84], [3.04, 2.822, 22.826], [3.086, 1.078, 24.789], [4.146, 4.521, 21.166], [8.291, 2.83, 22.829], [8.392, 4.552, 16.304], [5.574, 9.828, 23.021], [7.077, 1.839, 15.02], [10.366, 4.821, 15.177], [3.296, 6.922, 17.064], [0.766, 2.429, 16.833], [6.574, 6.374, 19.196], [4.325, 3.217, 16.562], [9.353, 2.771, 19.279], [6.927, 1.022, 20.929], [7.576, 5.605, 17.408], [1.402, 4.896, 14.515], [7.507, 7.122, 16.524], [10.036, 6.576, 15.441], [9.285, 4.565, 13.636], [9.454, 8.452, 15.901], [2.349, 1.967, 16.306], [1.335, 2.747, 18.82], [7.284, 8.272, 11.975], [8.428, 8.285, 14.229], [8.247, 9.945, 16.3], [8.856, 5.615, 18.796], [5.629, 7.659, 14.938], [5.76, 1.074, 17.307], [3.947, 6.328, 19.258], [10.38, 2.794, 15.298], [6.887, 8.037, 20.986], [6.869, 4.633, 21.032], [4.098, 2.917, 18.978], [6.754, 0.455, 15.939]]}, "run_times": ["melt and quench of 2 cells with the learned potential PET-MAD, 64 runs (172 atoms): 2,298 to 9,386 s each on 4 vCPUs (AMD EPYC, Intel Xeon).", "r²SCAN relaxation, 128 runs (172 atoms): 112 to 1,208 s each on 16 vCPUs (AMD EPYC, Intel Xeon).", "HSE06 single point, 4 runs (172 atoms): 526 to 946 s each on 16 vCPUs (AMD EPYC, Intel Xeon)."]}